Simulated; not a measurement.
{"formula": "PrAgOSe", "space_group": "P4/nmm", "property": "Bader charges", "method": {"name": "r²SCAN, with Bader's analysis of the density", "program": "our DFT code", "known_error": "In our tests on ten compounds of lanthanides with 4f in the core, our DFT code's charge on the lanthanide was 0.03 to 0.08 e higher than VASP's, and no other element's differed by more."}, "notes": ["A Bader charge is not an oxidation state: in a salt it's usually smaller, and in an alloy it also counts how the atoms share the space.", "Our own script averages the atoms' charges, and gives any maximum of the density on a bond between two like atoms of a non-metal or metalloid to those atoms.", "The remaining notes are on the crystal's structure and ground state.", "Pr is calculated as trivalent, with its 4f electrons held in the core, so their moment and levels are left out. Its PAW file is pslibrary's, regenerated with an added f projector that was set by agreement with VASP.", "Pr's filled 4f level can really lie above the anions' bands, and narrow the gap greatly.", "r²SCAN puts Cu's and Ag's filled d levels too high, so such a compound's gap is typically 0.6 to 1.1 eV too narrow, and can close."], "structure": {"origin_choice": 2, "cell": {"a": 4.095, "c": 9.449}, "sites": [["Ag", "2a", 0.75, 0.25, 0], ["Pr", "2c", 0.25, 0.25, 0.3733], ["O", "2b", 0.75, 0.25, 0.5], ["Se", "2c", 0.25, 0.25, 0.8012]], "relaxed_in": "r²SCAN", "starting_structure": "a calculated one, made by putting other elements into a structure from the Materials Project or the Crystallography Open Database and relaxing it with the learned potential PET-OMat"}, "values": {"mean_charges_e": {"Ag": 0.25, "Pr": 2.12, "O": -1.39, "Se": -0.98}, "mean_basin_volumes_Å3": {"Ag": 19.1, "Pr": 18.6, "O": 13.4, "Se": 28.1}}, "ground_state": {"method": "r²SCAN", "program": "our DFT code", "energy_above_hull_meV_per_atom": 0, "magnetic_order_without_4f_moments": "none"}, "run_times": {"this_property": ["Our DFT code, r²SCAN single point with Bader charges (8 atoms, 256 k-points): 19 s on 4 vCPUs (Intel Xeon)."]}}